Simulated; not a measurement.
{"material": "amorphous SiO₂/largely crystalline HfO₂ with an oxide layer of V, at 3.6×10¹⁴ cations/cm²", "family": "thinner and thicker dipole layers between amorphous silica and largely crystalline hafnia", "design": {"dopant": "V", "codopant": null, "share": 50, "cations": 4}, "added_cations_1e14_per_cm2": {"V": 3.63}, "method": "Learned potentials made this structure. NEP89 quenched the two films, and PET-MAD relaxed them, and then, with every mass set to 25 u, melted the middle of the stack at 5000 K, held it at 3200 K for 4.5 ps, cooled it to 1400 K in 9 ps and then to 100 K, and relaxed it. r²SCAN at 500 eV (PAW, Γ point, dipole correction) then relaxed it for up to 12 steps, towards 0.12 eV/Å. Atoms tagged 0 stayed where the potentials put them, and those tagged 2 moved as one body. The undoped stacks' and crystalline oxides' values were calculated beforehand in the DFT code, with the same PAW files. A threshold shift is the vacuum step of a blank, which is the same stack with a layer of HfO₂, less this stack's. The blank's layer has as many cations as this one. What HSE06 adds to the blank is taken from a blank with eight. No cell was tested for whether bonds still join the silica to the hafnia.", "check_against_measurements": "At this dose the method failed its check. With La, Al and Y, mean shifts from the blank were 0.165 V off, where predicting no shift gives 0.166, though the three came out in the measured order. From the stack with no layer, which wasn't the check's zero, they were 0.05 V off. The measured values were interpolated or scaled from other doses, and the other elements and quantities are unchecked at this one. No measured shift was compared for V.", "limits": "There is no silicon channel, gate metal or fixed charge, and the layer was put at the interface by hand. The potentials have no explicit long-range electrostatics. PET-MAD's energies favour large dipoles more than r²SCAN's do, so it probably exaggerates differences between layers. The slab's free faces can set its gap. The melt's height is fixed by an assumed volume for each oxide, which the added thickness mostly repeats.", "note": "This is one small glass. Its step scatters from glass to glass by 0.6 to 1.2 V, depending on the layer, so only the mean of many is a prediction. A state's shares are as the DFT code divides it among the atoms, and another division would give other shares.", "zero_of_the_shifts": "The blank only adds HfO₂ to HfO₂, which should shift nothing, yet its vacuum step lies 0.21 ± 0.05 V from that of the stack with no layer, for an unknown cause. So the zero of these shifts is unsure by about that much, and those from the blank were mostly more negative than the measured ones. This layer's mean shift is negative from the blank and positive from the stack with no layer, so the calculation doesn't show which way it moves a threshold.", "threshold_shift_of_all_cells_V": {"mean": -0.183, "standard_error": 0.064, "cells": 127, "mean_from_the_stack_with_no_layer": 0.032}, "r2SCAN": {"vacuum_step_hafnia_less_silica_eV": -1.545, "slab_gap_eV": 1.891, "highest_filled_state_shares": {"O": 0.95, "Si": 0.0, "Hf": 0.05, "V": 0.0}, "lowest_empty_state_shares": {"O": 0.27, "Si": 0.0, "Hf": 0.03, "V": 0.7}, "threshold_shift_V": 0.013, "largest_force_left_eV_per_angstrom": 0.09, "dopants": {"V": {"effective_coordination_number": 4.04, "oxygen_bond_angstrom": 1.721, "share_of_its_oxygens_on_Si": 0.12, "share_of_its_oxygens_on_Hf": 0.88}}, "Si_O_Si_bridges": 45, "oxygens_on_one_Si": 6, "O_O_bonds": 0}, "structure_from_the_learned_potentials": {"cell_angstrom": [10.5, 10.5, 28.0], "elements": "O O O O O O Si O Si Si Si O O O O O Si Si Si O O O O O O Si Si Si O O O Si O O O O Si O O O O Si O O O O Si Si O O Si Si O O Si O O O O O Si Si Si Si O O O Si O O O Si O O Hf O O Hf Hf Hf O O O Hf O O O O Hf O O O Hf O O Hf O O O O Hf O Hf O O Hf O O O O O O Hf Hf Hf O Hf Hf O O O Hf Hf O Hf O O O Hf O Hf O O O O O O O O Hf Hf O O Hf O V O V V O O O O O O O V O", "tags": "01000110010010111010110110011101111010000110111101110000110000011010101022221112112112212212212122211122122221112211111112221112121121212122221111111111111111", "positions_angstrom": [[2.609, 7.785, 8.14], [6.761, 5.123, 11.555], [5.663, 5.964, 8.357], [4.306, 8.141, 6.192], [8.296, 1.01, 6.028], [6.988, 7.818, 11.852], [9.204, 2.709, 10.888], [8.242, 5.737, 7.352], [5.286, 4.387, 8.291], [9.964, 4.861, 12.679], [10.488, 8.053, 6.306], [6.395, 3.799, 7.282], [3.119, 3.162, 11.53], [2.153, 3.563, 5.572], [5.354, 3.85, 9.781], [1.12, 9.811, 9.389], [2.345, 4.574, 11.342], [8.825, 5.439, 5.866], [1.279, 8.213, 9.023], [3.838, 4.085, 7.629], [4.616, 1.325, 9.861], [3.031, 5.988, 11.755], [0.274, 1.742, 5.862], [7.646, 2.771, 10.475], [7.046, 10.283, 13.063], [6.728, 1.001, 6.359], [0.624, 3.317, 6.106], [2.731, 10.118, 12.81], [7.801, 6.737, 9.66], [9.482, 0.973, 13.23], [6.477, 1.127, 7.987], [5.662, 0.296, 9.163], [0.967, 4.588, 12.178], [6.576, 10.082, 10.352], [5.552, 2.659, 11.982], [6.797, 8.0, 7.376], [0.942, 3.482, 9.174], [1.538, 8.068, 5.788], [9.853, 0.628, 8.056], [2.889, 5.972, 6.117], [6.051, 10.086, 5.935], [2.108, 7.346, 11.998], [1.411, 1.92, 9.297], [4.785, 4.361, 5.212], [3.705, 0.664, 12.085], [1.985, 4.556, 9.753], [4.215, 1.969, 11.324], [0.318, 0.711, 9.352], [9.567, 6.902, 5.568], [10.028, 3.708, 9.934], [7.285, 9.432, 11.7], [7.673, 6.456, 11.262], [9.976, 4.324, 5.536], [4.895, 9.647, 8.256], [7.15, 6.618, 8.169], [6.222, 2.207, 5.375], [8.771, 4.462, 16.957], [1.359, 7.553, 10.515], [7.487, 4.775, 5.103], [0.604, 3.731, 7.66], [3.409, 4.463, 6.095], [5.507, 8.925, 6.938], [6.265, 3.812, 5.661], [6.391, 3.646, 11.009], [3.115, 8.599, 12.353], [0.049, 7.833, 7.958], [9.239, 3.416, 12.369], [2.859, 7.511, 6.556], [9.111, 6.073, 11.968], [9.984, 9.557, 5.957], [9.832, 1.219, 10.591], [9.77, 0.587, 6.449], [8.822, 3.538, 20.883], [1.829, 8.789, 20.89], [7.072, 10.202, 21.368], [3.572, 1.143, 22.897], [5.749, 1.338, 18.491], [10.326, 0.798, 17.395], [1.839, 4.094, 18.427], [5.324, 2.29, 22.471], [0.047, 4.776, 19.315], [6.266, 5.288, 15.135], [3.577, 8.834, 22.848], [0.016, 7.361, 15.048], [8.746, 7.052, 15.977], [1.825, 6.067, 21.08], [7.075, 6.393, 22.893], [7.351, 9.959, 19.294], [7.074, 4.952, 21.367], [1.824, 3.539, 20.886], [7.109, 4.427, 19.214], [5.327, 3.536, 20.884], [3.573, 10.202, 21.372], [5.432, 9.042, 17.939], [8.824, 8.786, 20.887], [5.116, 3.739, 18.57], [0.075, 6.393, 22.895], [5.322, 0.815, 21.083], [7.074, 1.144, 22.893], [1.235, 4.896, 16.752], [10.456, 3.709, 15.769], [3.285, 10.232, 19.127], [8.823, 2.29, 22.468], [3.575, 3.584, 22.842], [7.369, 7.211, 18.453], [1.826, 7.538, 22.473], [1.824, 0.816, 21.082], [0.073, 1.144, 22.895], [3.576, 6.391, 22.893], [6.886, 0.483, 16.216], [1.081, 7.213, 13.25], [3.571, 4.861, 19.301], [0.074, 10.203, 21.371], [3.574, 4.952, 21.367], [7.379, 5.887, 16.805], [1.384, 2.686, 14.979], [2.815, 1.553, 15.653], [5.132, 7.304, 18.948], [6.187, 3.359, 16.854], [1.096, 8.119, 16.462], [7.047, 2.722, 14.306], [5.325, 7.539, 22.469], [1.824, 2.289, 22.471], [0.073, 8.835, 22.846], [8.905, 8.468, 18.812], [3.246, 7.558, 18.678], [1.609, 0.363, 16.886], [8.824, 0.814, 21.08], [1.615, 8.661, 18.359], [5.322, 8.787, 20.884], [7.872, 0.987, 14.527], [0.093, 7.524, 18.868], [5.325, 6.064, 21.078], [0.282, 2.716, 17.888], [7.072, 8.835, 22.843], [8.424, 1.737, 18.36], [7.074, 3.586, 22.845], [5.4, 5.723, 17.76], [0.071, 3.586, 22.842], [0.074, 4.954, 21.368], [8.825, 7.539, 22.472], [8.825, 6.066, 21.081], [0.106, 10.121, 19.132], [8.969, 3.683, 18.809], [3.362, 2.873, 17.706], [5.858, 3.608, 15.213], [4.212, 0.3, 16.52], [7.362, 0.499, 17.879], [4.593, 0.028, 18.077], [1.173, 10.214, 12.237], [8.798, 9.855, 17.292], [9.833, 9.093, 14.195], [8.953, 9.382, 11.519], [4.313, 2.957, 14.958], [2.72, 0.075, 14.334], [10.025, 5.12, 14.307], [10.037, 9.992, 12.752], [9.405, 1.751, 15.765]]}, "structure_after_r2SCAN": {"cell_angstrom": [10.5, 10.5, 28.0], "elements": "O O O O O O Si O Si Si Si O O O O O Si Si Si O O O O O O Si Si Si O O O Si O O O O Si O O O O Si O O O O Si Si O O Si Si O O Si O O O O O Si Si Si Si O O O Si O O O Si O O Hf O O Hf Hf Hf O O O Hf O O O O Hf O O O Hf O O Hf O O O O Hf O Hf O O Hf O O O O O O Hf Hf Hf O Hf Hf O O O Hf Hf O Hf O O O Hf O Hf O O O O O O O O Hf Hf O O Hf O V O V V O O O O O O O V O", "tags": "01000110010010111010110110011101111010000110111101110000110000011010101022221112112112212212212122211122122221112211111112221112121121212122221111111111111111", "positions_angstrom": [[2.609, 7.785, 8.14], [6.773, 4.959, 11.524], [5.663, 5.964, 8.357], [4.306, 8.141, 6.192], [8.296, 1.01, 6.028], [6.888, 7.625, 11.797], [9.134, 2.551, 10.859], [8.242, 5.737, 7.352], [5.286, 4.387, 8.291], [9.895, 4.684, 12.638], [10.488, 8.053, 6.306], [6.395, 3.799, 7.282], [3.054, 3.054, 11.496], [2.153, 3.563, 5.572], [5.338, 3.789, 9.754], [1.13, 9.76, 9.396], [2.279, 4.458, 11.339], [8.825, 5.439, 5.866], [1.271, 8.169, 9.014], [3.838, 4.085, 7.629], [4.624, 1.27, 9.858], [2.952, 5.863, 11.771], [0.274, 1.742, 5.862], [7.571, 2.581, 10.463], [6.87, 10.005, 12.951], [6.728, 1.001, 6.359], [0.624, 3.317, 6.106], [2.64, 9.948, 12.695], [7.823, 6.656, 9.65], [9.303, 0.725, 13.119], [6.477, 1.127, 7.987], [5.674, 0.269, 9.142], [0.902, 4.424, 12.172], [6.575, 9.961, 10.268], [5.465, 2.572, 11.973], [6.797, 8.0, 7.376], [0.877, 3.416, 9.171], [1.538, 8.068, 5.788], [9.853, 0.628, 8.056], [2.889, 5.972, 6.117], [6.051, 10.086, 5.935], [2.017, 7.213, 11.939], [1.383, 1.869, 9.305], [4.785, 4.361, 5.212], [3.576, 0.543, 11.991], [1.902, 4.494, 9.763], [4.141, 1.865, 11.305], [0.31, 0.644, 9.352], [9.567, 6.902, 5.568], [9.938, 3.574, 9.904], [7.205, 9.222, 11.588], [7.646, 6.302, 11.226], [9.976, 4.324, 5.536], [4.895, 9.647, 8.256], [7.15, 6.618, 8.169], [6.222, 2.207, 5.375], [8.489, 4.021, 16.777], [1.283, 7.428, 10.463], [7.487, 4.775, 5.103], [0.604, 3.731, 7.66], [3.409, 4.463, 6.095], [5.507, 8.925, 6.938], [6.265, 3.812, 5.661], [6.343, 3.504, 10.98], [3.047, 8.452, 12.219], [0.049, 7.833, 7.958], [9.172, 3.246, 12.343], [2.859, 7.511, 6.556], [9.076, 5.935, 11.96], [9.984, 9.557, 5.957], [9.801, 1.084, 10.585], [9.77, 0.587, 6.449], [8.511, 2.909, 20.683], [1.518, 8.16, 20.69], [6.762, 9.573, 21.168], [3.262, 0.514, 22.697], [5.458, 0.778, 18.326], [10.074, 0.291, 17.247], [1.552, 3.531, 18.305], [5.013, 1.661, 22.271], [-0.256, 4.23, 19.136], [6.056, 4.844, 14.946], [3.267, 8.205, 22.648], [-0.228, 7.085, 14.906], [8.511, 6.706, 15.898], [1.515, 5.438, 20.88], [6.764, 5.764, 22.692], [7.008, 9.363, 19.07], [6.763, 4.323, 21.167], [1.514, 2.91, 20.686], [6.794, 3.842, 19.043], [5.016, 2.907, 20.684], [3.263, 9.573, 21.172], [5.049, 8.379, 17.692], [8.513, 8.158, 20.686], [4.861, 3.178, 18.351], [-0.235, 5.764, 22.695], [5.012, 0.186, 20.883], [6.764, 0.515, 22.693], [1.002, 4.394, 16.662], [10.234, 3.293, 15.616], [2.968, 9.623, 18.934], [8.512, 1.661, 22.268], [3.265, 2.956, 22.642], [7.07, 6.648, 18.312], [1.516, 6.909, 22.272], [1.514, 0.188, 20.882], [-0.237, 0.516, 22.695], [3.265, 5.762, 22.693], [6.588, -0.002, 16.065], [0.958, 7.105, 13.17], [3.306, 4.25, 19.116], [-0.236, 9.574, 21.171], [3.264, 4.323, 21.167], [7.135, 5.466, 16.589], [1.148, 2.303, 14.792], [2.6, 1.242, 15.562], [4.836, 6.689, 18.781], [5.904, 2.811, 16.629], [0.835, 7.697, 16.38], [6.901, 2.283, 14.18], [5.014, 6.91, 22.268], [1.514, 1.66, 22.27], [-0.237, 8.206, 22.646], [8.601, 7.926, 18.573], [2.936, 6.886, 18.606], [1.334, 0.042, 16.64], [8.513, 0.185, 20.88], [1.326, 8.013, 18.339], [5.012, 8.158, 20.684], [7.698, 0.551, 14.46], [-0.245, 6.921, 18.731], [5.014, 5.435, 20.878], [-0.017, 2.211, 17.749], [6.761, 8.206, 22.643], [8.136, 1.221, 18.213], [6.764, 2.957, 22.645], [5.133, 5.152, 17.554], [-0.239, 2.957, 22.642], [-0.237, 4.325, 21.168], [8.514, 6.91, 22.272], [8.514, 5.437, 20.881], [-0.166, 9.531, 18.948], [8.665, 3.165, 18.603], [3.077, 2.349, 17.449], [5.643, 3.161, 14.992], [3.914, -0.214, 16.396], [7.064, -0.001, 17.718], [4.314, -0.587, 17.905], [1.057, 10.046, 12.196], [8.518, 9.367, 17.103], [9.582, 8.878, 14.16], [8.873, 9.167, 11.44], [4.091, 2.576, 14.693], [2.661, -0.22, 14.232], [9.927, 4.908, 14.27], [9.928, 9.765, 12.703], [9.191, 1.321, 15.657]]}, "run_times": ["melt and quench of 2 cells with the learned potential PET-MAD, 64 runs (158 atoms): 4,164 to 5,514 s each on 4 vCPUs (AMD EPYC).", "r²SCAN relaxation, 128 runs (158 atoms): 107 to 878 s each on 16 vCPUs (AMD EPYC, Intel Xeon).", "HSE06 single point, 4 runs (158 atoms): 490 to 1,251 s each on 16 vCPUs (AMD EPYC, Intel Xeon)."]}